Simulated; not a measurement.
{"formula": "BaY2CuO5", "space_group": "Pnma", "property": "infrared spectrum", "method": {"name": "r²SCAN, from the harmonic vibrations at Γ and the Born charges, with those charges from Berry phases, and with the electronic permittivity in HSE06", "program": "dft", "known_error": "In our tests of r²SCAN on 200 measured infrared and Raman lines of 41 crystals, half of the frequencies were within 1.6% and nine in ten within 7%, soft ones worst, but no intensity was compared with a measurement; none of those tests was on a magnet."}, "notes": ["In our tests HSE06's electronic permittivity was 5% below the measured one in MnO, and 7 to 25% below PBEsol+U's in four oxides.", "By symmetry, the optical modes are 16Ag + 11B1g + 16B2g + 11B3g, seen in Raman spectra alone; 15B1u + 10B2u + 15B3u, seen in infrared spectra alone; and 11Au, seen in neither.", "Only a few kinds of bond are examined in naming a mode's motion, so it may also stretch others.", "The magnetic order has less symmetry than the atoms, and the modes are averaged over its domains, so any splitting that it causes is left out.", "The lines are at their harmonic, transverse frequencies. Stability away from Γ wasn't calculated. Intensities are areas, averaged over directions and for a mole of the formula as it's written. A relative one has the largest as 100, and is null where symmetry forbids the line. Brackets give the direction of the field that is absorbed. Only the main shares of the kinetic energy are given.", "The remaining notes are on the crystal's structure and ground state.", "r²SCAN can choose the wrong magnetic order, or give one to a crystal that really has none."], "caution": "The crystal's structure or ground state is in some doubt; see the notes after the results.", "structure": {"cell": {"a": 12.16, "b": 5.661, "c": 7.154}, "sites": [["Ba", "4c", 0.095, 0.25, 0.0687], ["Y", "4c", 0.2123, 0.25, 0.6146], ["Y", "4c", 0.4258, 0.25, 0.8962], ["Cu", "4c", 0.3394, 0.25, 0.2834], ["O", "4c", 0.3999, 0.25, 0.5816], ["O", "8d", 0.0677, 0.5073, 0.6646], ["O", "8d", 0.228, 0.005, 0.3549]], "relaxed_in": "r²SCAN", "starting_structure": "a measured one from the Crystallography Open Database"}, "values": {"infrared_active_lines": 40, "strongest_line_cm-1": 304, "its_intensity_km_per_mol": 1134, "total_intensity_km_per_mol": 6850, "highest_polar_longitudinal_frequency_cm-1": 614, "lines": [{"frequency_cm-1": 67, "symmetry": "Ag", "relative_intensity": null, "raman_active": true, "kinetic_energy": "Ba 79%"}, {"frequency_cm-1": 73, "symmetry": "B3g", "relative_intensity": null, "raman_active": true, "kinetic_energy": "Y 36%, Ba 30%, O 19%"}, {"frequency_cm-1": 74, "symmetry": "B2g", "relative_intensity": null, "raman_active": true, "kinetic_energy": "Ba 95%"}, {"frequency_cm-1": 77, "symmetry": "Au", "relative_intensity": null, "raman_active": false, "kinetic_energy": "Ba 87%"}, {"frequency_cm-1": 77, "symmetry": "B3u (∥ a)", "relative_intensity": 0, "raman_active": false, "kinetic_energy": "Ba 91%"}, {"frequency_cm-1": 97, "symmetry": "B1u (∥ c)", "relative_intensity": 7, "raman_active": false, "kinetic_energy": "Ba 79%"}, {"frequency_cm-1": 97, "symmetry": "Au", "relative_intensity": null, "raman_active": false, "kinetic_energy": "Y 54%, Cu 20%, O 18%"}, {"frequency_cm-1": 99, "symmetry": "B2u (∥ b)", "relative_intensity": 8, "raman_active": false, "kinetic_energy": "Ba 61%, O 19%"}, {"frequency_cm-1": 102, "symmetry": "B1u (∥ c)", "relative_intensity": 4, "raman_active": false, "kinetic_energy": "Ba 81%"}, {"frequency_cm-1": 103, "symmetry": "B3u (∥ a)", "relative_intensity": 3, "raman_active": false, "kinetic_energy": "Ba 59%, Y 32%"}, {"frequency_cm-1": 104, "symmetry": "Ag", "relative_intensity": null, "raman_active": true, "kinetic_energy": "Ba 78%, Cu 19%"}, {"frequency_cm-1": 106, "symmetry": "B1g", "relative_intensity": null, "raman_active": true, "kinetic_energy": "Ba 82%"}, {"frequency_cm-1": 111, "symmetry": "Ag", "relative_intensity": null, "raman_active": true, "kinetic_energy": "Y 40%, Ba 24%, Cu 21%"}, {"frequency_cm-1": 116, "symmetry": "B2g", "relative_intensity": null, "raman_active": true, "kinetic_energy": "Ba 91%"}, {"frequency_cm-1": 117, "symmetry": "B1g", "relative_intensity": null, "raman_active": true, "kinetic_energy": "Cu 38%, O 37%"}, {"frequency_cm-1": 121, "symmetry": "B3g", "relative_intensity": null, "raman_active": true, "kinetic_energy": "Ba 54%, O 30%"}, {"frequency_cm-1": 129, "symmetry": "B2u (∥ b)", "relative_intensity": 1, "raman_active": false, "kinetic_energy": "O 84%", "motion": "turns CuO₅ groups"}, {"frequency_cm-1": 133, "symmetry": "Au", "relative_intensity": null, "raman_active": false, "kinetic_energy": "O 63%, Y 21%, Cu 15%"}, {"frequency_cm-1": 139, "symmetry": "Ag", "relative_intensity": null, "raman_active": true, "kinetic_energy": "Y 76%"}, {"frequency_cm-1": 141, "symmetry": "B3g", "relative_intensity": null, "raman_active": true, "kinetic_energy": "O 76%", "motion": "turns CuO₅ groups"}, {"frequency_cm-1": 144, "symmetry": "B3u (∥ a)", "relative_intensity": 0, "raman_active": false, "kinetic_energy": "Y 53%, Cu 28%, O 16%"}, {"frequency_cm-1": 149, "symmetry": "B1g", "relative_intensity": null, "raman_active": true, "kinetic_energy": "Y 59%, O 40%"}, {"frequency_cm-1": 149, "symmetry": "B2g", "relative_intensity": null, "raman_active": true, "kinetic_energy": "Cu 55%, Y 34%"}, {"frequency_cm-1": 163, "symmetry": "B1u (∥ c)", "relative_intensity": 0, "raman_active": false, "kinetic_energy": "Cu 63%, Y 26%"}, {"frequency_cm-1": 164, "symmetry": "B3u (∥ a)", "relative_intensity": 12, "raman_active": false, "kinetic_energy": "Cu 67%, Y 16%"}, {"frequency_cm-1": 169, "symmetry": "B2g", "relative_intensity": null, "raman_active": true, "kinetic_energy": "Y 70%, Cu 17%"}, {"frequency_cm-1": 170, "symmetry": "B2g", "relative_intensity": null, "raman_active": true, "kinetic_energy": "Y 47%, Cu 44%"}, {"frequency_cm-1": 178, "symmetry": "B2u (∥ b)", "relative_intensity": 3, "raman_active": false, "kinetic_energy": "Y 92%"}, {"frequency_cm-1": 179, "symmetry": "Ag", "relative_intensity": null, "raman_active": true, "kinetic_energy": "Y 71%, Cu 20%"}, {"frequency_cm-1": 179, "symmetry": "B1u (∥ c)", "relative_intensity": 0, "raman_active": false, "kinetic_energy": "Y 74%, Cu 19%"}, {"frequency_cm-1": 182, "symmetry": "B2g", "relative_intensity": null, "raman_active": true, "kinetic_energy": "Y 86%"}, {"frequency_cm-1": 183, "symmetry": "B1u (∥ c)", "relative_intensity": 0, "raman_active": false, "kinetic_energy": "Y 85%"}, {"frequency_cm-1": 189, "symmetry": "Au", "relative_intensity": null, "raman_active": false, "kinetic_energy": "Y 53%, O 41%"}, {"frequency_cm-1": 201, "symmetry": "B3g", "relative_intensity": null, "raman_active": true, "kinetic_energy": "Y 62%, Cu 20%, O 17%"}, {"frequency_cm-1": 202, "symmetry": "B3u (∥ a)", "relative_intensity": 5, "raman_active": false, "kinetic_energy": "Y 62%, O 19%, Cu 15%"}, {"frequency_cm-1": 202, "symmetry": "B1g", "relative_intensity": null, "raman_active": true, "kinetic_energy": "Y 50%, O 44%"}, {"frequency_cm-1": 202, "symmetry": "Ag", "relative_intensity": null, "raman_active": true, "kinetic_energy": "Y 54%, Cu 33%"}, {"frequency_cm-1": 205, "symmetry": "B1u (∥ c)", "relative_intensity": 0, "raman_active": false, "kinetic_energy": "Y 63%, Cu 20%"}, {"frequency_cm-1": 218, "symmetry": "Ag", "relative_intensity": null, "raman_active": true, "kinetic_energy": "Cu 44%, Y 38%, O 18%"}, {"frequency_cm-1": 220, "symmetry": "B1g", "relative_intensity": null, "raman_active": true, "kinetic_energy": "O 80%", "motion": "turns CuO₅ groups"}, {"frequency_cm-1": 220, "symmetry": "B2u (∥ b)", "relative_intensity": 37, "raman_active": false, "kinetic_energy": "O 60%, Y 26%"}, {"frequency_cm-1": 220, "symmetry": "B3g", "relative_intensity": null, "raman_active": true, "kinetic_energy": "O 52%, Y 36%"}, {"frequency_cm-1": 227, "symmetry": "Au", "relative_intensity": null, "raman_active": false, "kinetic_energy": "O 78%"}, {"frequency_cm-1": 230, "symmetry": "B3u (∥ a)", "relative_intensity": 8, "raman_active": false, "kinetic_energy": "Y 60%, O 21%, Cu 18%"}, {"frequency_cm-1": 230, "symmetry": "B2g", "relative_intensity": null, "raman_active": true, "kinetic_energy": "Y 60%, Cu 20%, O 20%"}, {"frequency_cm-1": 239, "symmetry": "B2u (∥ b)", "relative_intensity": 0, "raman_active": false, "kinetic_energy": "O 45%, Cu 41%"}, {"frequency_cm-1": 245, "symmetry": "B3g", "relative_intensity": null, "raman_active": true, "kinetic_energy": "O 42%, Y 35%, Cu 23%"}, {"frequency_cm-1": 252, "symmetry": "Au", "relative_intensity": null, "raman_active": false, "kinetic_energy": "O 72%, Cu 20%"}, {"frequency_cm-1": 256, "symmetry": "B1u (∥ c)", "relative_intensity": 38, "raman_active": false, "kinetic_energy": "O 62%, Y 21%, Cu 17%"}, {"frequency_cm-1": 258, "symmetry": "Ag", "relative_intensity": null, "raman_active": true, "kinetic_energy": "O 51%, Y 44%"}, {"frequency_cm-1": 261, "symmetry": "B3u (∥ a)", "relative_intensity": 22, "raman_active": false, "kinetic_energy": "Y 64%, Cu 21%, O 15%"}, {"frequency_cm-1": 262, "symmetry": "B1g", "relative_intensity": null, "raman_active": true, "kinetic_energy": "O 51%, Y 35%"}, {"frequency_cm-1": 266, "symmetry": "B2g", "relative_intensity": null, "raman_active": true, "kinetic_energy": "Cu 41%, Y 41%, O 16%"}, {"frequency_cm-1": 276, "symmetry": "B2u (∥ b)", "relative_intensity": 4, "raman_active": false, "kinetic_energy": "O 98%", "motion": "bends CuO₅ groups"}, {"frequency_cm-1": 277, "symmetry": "Au", "relative_intensity": null, "raman_active": false, "kinetic_energy": "O 52%, Y 34%", "motion": "bends CuO₅ groups"}, {"frequency_cm-1": 284, "symmetry": "Ag", "relative_intensity": null, "raman_active": true, "kinetic_energy": "Y 43%, O 38%, Cu 19%"}, {"frequency_cm-1": 285, "symmetry": "B2g", "relative_intensity": null, "raman_active": true, "kinetic_energy": "O 68%, Y 30%", "motion": "turns CuO₅ groups"}, {"frequency_cm-1": 292, "symmetry": "B3g", "relative_intensity": null, "raman_active": true, "kinetic_energy": "O 91%", "motion": "bends CuO₅ groups"}, {"frequency_cm-1": 293, "symmetry": "B1u (∥ c)", "relative_intensity": 18, "raman_active": false, "kinetic_energy": "Y 38%, Cu 32%, O 29%"}, {"frequency_cm-1": 302, "symmetry": "B3u (∥ a)", "relative_intensity": 57, "raman_active": false, "kinetic_energy": "O 70%, Y 24%", "motion": "stretches Y–O"}, {"frequency_cm-1": 304, "symmetry": "B1u (∥ c)", "relative_intensity": 100, "raman_active": false, "kinetic_energy": "O 72%, Y 21%", "motion": "stretches Y–O"}, {"frequency_cm-1": 311, "symmetry": "Ag", "relative_intensity": null, "raman_active": true, "kinetic_energy": "O 85%", "motion": "stretches Y–O"}, {"frequency_cm-1": 313, "symmetry": "B2u (∥ b)", "relative_intensity": 42, "raman_active": false, "kinetic_energy": "O 89%", "motion": "stretches Y–O"}, {"frequency_cm-1": 316, "symmetry": "B1g", "relative_intensity": null, "raman_active": true, "kinetic_energy": "O 74%", "motion": "stretches Y–O"}, {"frequency_cm-1": 319, "symmetry": "B3u (∥ a)", "relative_intensity": 0, "raman_active": false, "kinetic_energy": "O 68%, Y 30%", "motion": "stretches Y–O"}, {"frequency_cm-1": 326, "symmetry": "Au", "relative_intensity": null, "raman_active": false, "kinetic_energy": "O 89%", "motion": "stretches Y–O"}, {"frequency_cm-1": 327, "symmetry": "B1g", "relative_intensity": null, "raman_active": true, "kinetic_energy": "O 82%, Y 16%", "motion": "bends CuO₅ groups"}, {"frequency_cm-1": 339, "symmetry": "B3g", "relative_intensity": null, "raman_active": true, "kinetic_energy": "O 86%", "motion": "bends CuO₅ groups"}, {"frequency_cm-1": 360, "symmetry": "B3g", "relative_intensity": null, "raman_active": true, "kinetic_energy": "O 97%", "motion": "stretches Cu–O antisymmetrically"}, {"frequency_cm-1": 363, "symmetry": "B2g", "relative_intensity": null, "raman_active": true, "kinetic_energy": "O 97%", "motion": "bends CuO₅ groups"}, {"frequency_cm-1": 369, "symmetry": "Au", "relative_intensity": null, "raman_active": false, "kinetic_energy": "O 99%", "motion": "stretches Cu–O antisymmetrically"}, {"frequency_cm-1": 374, "symmetry": "Ag", "relative_intensity": null, "raman_active": true, "kinetic_energy": "O 97%", "motion": "stretches Y–O"}, {"frequency_cm-1": 375, "symmetry": "B2u (∥ b)", "relative_intensity": 44, "raman_active": false, "kinetic_energy": "O 91%", "motion": "stretches Cu–O antisymmetrically"}, {"frequency_cm-1": 375, "symmetry": "B3u (∥ a)", "relative_intensity": 65, "raman_active": false, "kinetic_energy": "O 74%, Cu 21%", "motion": "stretches Y–O"}, {"frequency_cm-1": 383, "symmetry": "B1g", "relative_intensity": null, "raman_active": true, "kinetic_energy": "O 97%", "motion": "stretches Cu–O antisymmetrically"}, {"frequency_cm-1": 385, "symmetry": "B1u (∥ c)", "relative_intensity": 9, "raman_active": false, "kinetic_energy": "O 94%", "motion": "stretches Y–O"}, {"frequency_cm-1": 390, "symmetry": "B2g", "relative_intensity": null, "raman_active": true, "kinetic_energy": "O 98%", "motion": "stretches Cu–O antisymmetrically"}, {"frequency_cm-1": 392, "symmetry": "Ag", "relative_intensity": null, "raman_active": true, "kinetic_energy": "O 86%", "motion": "stretches Y–O"}, {"frequency_cm-1": 392, "symmetry": "B1u (∥ c)", "relative_intensity": 3, "raman_active": false, "kinetic_energy": "O 93%", "motion": "stretches Y–O"}, {"frequency_cm-1": 393, "symmetry": "B2u (∥ b)", "relative_intensity": 17, "raman_active": false, "kinetic_energy": "O 98%", "motion": "bends CuO₅ groups"}, {"frequency_cm-1": 397, "symmetry": "B3g", "relative_intensity": null, "raman_active": true, "kinetic_energy": "O 97%", "motion": "bends CuO₅ groups"}, {"frequency_cm-1": 410, "symmetry": "Au", "relative_intensity": null, "raman_active": false, "kinetic_energy": "O 98%", "motion": "bends CuO₅ groups"}, {"frequency_cm-1": 410, "symmetry": "B3u (∥ a)", "relative_intensity": 23, "raman_active": false, "kinetic_energy": "O 98%", "motion": "bends CuO₅ groups"}, {"frequency_cm-1": 413, "symmetry": "B1g", "relative_intensity": null, "raman_active": true, "kinetic_energy": "O 96%", "motion": "bends CuO₅ groups"}, {"frequency_cm-1": 429, "symmetry": "B1u (∥ c)", "relative_intensity": 8, "raman_active": false, "kinetic_energy": "O 97%", "motion": "bends CuO₅ groups"}, {"frequency_cm-1": 436, "symmetry": "Ag", "relative_intensity": null, "raman_active": true, "kinetic_energy": "O 98%", "motion": "bends CuO₅ groups"}, {"frequency_cm-1": 439, "symmetry": "B2g", "relative_intensity": null, "raman_active": true, "kinetic_energy": "O 94%", "motion": "bends CuO₅ groups"}, {"frequency_cm-1": 447, "symmetry": "B2u (∥ b)", "relative_intensity": 50, "raman_active": false, "kinetic_energy": "O 91%", "motion": "stretches Cu–O antisymmetrically"}, {"frequency_cm-1": 449, "symmetry": "Au", "relative_intensity": null, "raman_active": false, "kinetic_energy": "O 88%", "motion": "stretches Cu–O antisymmetrically"}, {"frequency_cm-1": 455, "symmetry": "B3u (∥ a)", "relative_intensity": 0, "raman_active": false, "kinetic_energy": "O 95%", "motion": "stretches Cu–O"}, {"frequency_cm-1": 457, "symmetry": "B2g", "relative_intensity": null, "raman_active": true, "kinetic_energy": "O 93%", "motion": "bends CuO₅ groups"}, {"frequency_cm-1": 468, "symmetry": "Ag", "relative_intensity": null, "raman_active": true, "kinetic_energy": "O 98%", "motion": "bends CuO₅ groups"}, {"frequency_cm-1": 474, "symmetry": "B1g", "relative_intensity": null, "raman_active": true, "kinetic_energy": "O 93%", "motion": "stretches Cu–O antisymmetrically"}, {"frequency_cm-1": 488, "symmetry": "B3g", "relative_intensity": null, "raman_active": true, "kinetic_energy": "O 93%", "motion": "stretches Cu–O antisymmetrically"}, {"frequency_cm-1": 495, "symmetry": "B3u (∥ a)", "relative_intensity": 10, "raman_active": false, "kinetic_energy": "O 95%", "motion": "stretches Cu–O antisymmetrically"}, {"frequency_cm-1": 506, "symmetry": "B1u (∥ c)", "relative_intensity": 0, "raman_active": false, "kinetic_energy": "O 96%", "motion": "bends CuO₅ groups"}, {"frequency_cm-1": 511, "symmetry": "Ag", "relative_intensity": null, "raman_active": true, "kinetic_energy": "O 96%", "motion": "stretches Cu–O antisymmetrically"}, {"frequency_cm-1": 543, "symmetry": "B2g", "relative_intensity": null, "raman_active": true, "kinetic_energy": "O 93%", "motion": "stretches Y–O"}, {"frequency_cm-1": 551, "symmetry": "B1u (∥ c)", "relative_intensity": 0, "raman_active": false, "kinetic_energy": "O 98%", "motion": "stretches Cu–O"}, {"frequency_cm-1": 564, "symmetry": "B3u (∥ a)", "relative_intensity": 1, "raman_active": false, "kinetic_energy": "O 99%", "motion": "bends CuO₅ groups"}, {"frequency_cm-1": 578, "symmetry": "B2g", "relative_intensity": null, "raman_active": true, "kinetic_energy": "O 99%", "motion": "stretches Y–O"}, {"frequency_cm-1": 587, "symmetry": "B2g", "relative_intensity": null, "raman_active": true, "kinetic_energy": "O 92%", "motion": "stretches Cu–O antisymmetrically"}, {"frequency_cm-1": 593, "symmetry": "Ag", "relative_intensity": null, "raman_active": true, "kinetic_energy": "O 99%", "motion": "stretches Cu–O symmetrically"}, {"frequency_cm-1": 593, "symmetry": "B1u (∥ c)", "relative_intensity": 1, "raman_active": false, "kinetic_energy": "O 94%", "motion": "stretches Cu–O"}, {"frequency_cm-1": 603, "symmetry": "B3u (∥ a)", "relative_intensity": 1, "raman_active": false, "kinetic_energy": "O 100%", "motion": "stretches Cu–O"}]}, "ground_state": {"method": "r²SCAN", "program": "dft", "energy_above_hull_meV_per_atom": 0, "magnetic_order": "antiferromagnetic"}, "notes_on_the_results": {"notes": ["The Born charges, as means over directions and each element's atoms, are 2.79 for Ba, 3.86 for Y, 1.62 for Cu and −2.42 for O. A line's dipole needn't follow from the mean Born charges, since their principal values run from 1.07 to 1.94 for Cu and from −2.95 to −1.73 for O.", "The remaining notes are on the crystal's structure and ground state.", "Without a U, the gap in r²SCAN of a compound with moments on an open d shell can be several times too narrow."]}, "run_times": {"this_property": ["r²SCAN finite-difference Γ-point phonons with their ground state (72 atoms, 16 k-points, spin-polarised): 7.4 h on 16 vCPUs (Intel Xeon).", "r²SCAN single point with Berry-phase polarisation, 55 runs (72 atoms, 48 k-points, spin-polarised): 15 to 56 min each on 16 vCPUs, summing to 27 h.", "HSE06 single point (72 atoms, 8 k-points, spin-polarised): 5.5 min on 16 vCPUs (Intel Xeon).", "HSE06 DFPT permittivity and Born charges with their ground state (72 atoms, 8 k-points, spin-polarised): 13 h on 32 vCPUs (Intel Xeon).", "Together these used 987 vCPU-hours."]}}